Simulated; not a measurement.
{"formula": "YTaO4", "space_group": "P2/c", "property": "Seebeck coefficient against doping and temperature", "of": {"carriers": "holes"}, "method": {"name": "Boltzmann equation at a constant relaxation time, on HSE06's bands with spin–orbit coupling, as our own script fitted them to its levels and r²SCAN's", "program": "The DFT code and BoltzTraP2 26.3.1", "known_error": "In our only tests with gaps over 1 eV in r²SCAN, on three oxides and TiCoSb, whose gaps reach 2.2 eV, it fell short of all 14 measured coefficients, typically by a third."}, "notes": ["BoltzTraP2 interpolated the bands from 235 k-points that symmetry leaves distinct, and misses further points near the edges by about 1 meV.", "Each mass is that of one parabolic band with as many holes and the same conductivity or Seebeck coefficient.", "The values without an axis are for grains of all orientations side by side. In so low a symmetry the axes are the conductivity's principal ones, which are found anew at each doping and temperature.", "While one sign of carrier conducts, the coefficient depends on how the relaxation time changes with energy, and not on its length. The second set of values has scattering in proportion to the density of states, which in doped crystals missed measurements by more, nearly always falling short, and sometimes had the wrong sign.", "Doping only moves the Fermi level in the static crystal's bands, which is crude at 10²¹ per cm³. Phonon drag and polarons are left out, and whether the crystal can be so doped or so heated isn't calculated.", "The remaining notes are on the crystal's structure and ground state.", "In a wide-gap oxide of Ti, V, Nb, Ta, Mo or W, the gap in r²SCAN is typically 0 to 15% below the measured edge of absorption, by our tests."], "caution": "Some of these results are doubtful; see the notes after them.", "values": {"net_doping_per_cm3": [1e+18, 1e+19, 1e+20, 1e+21], "seebeck_coefficient_microvolt_per_K": {"300 K": [604, 407, 219, 81], "600 K": [721, 523, 329, 163], "900 K": [804, 606, 409, 228]}, "seebeck_coefficient_with_scattering_by_density_of_states_microvolt_per_K": {"300 K": [536, 339, 156, 25], "600 K": [636, 438, 243, 70], "900 K": [703, 505, 308, 124]}, "seebeck_coefficient_by_axis_microvolt_per_K": {"best conducting": {"300 K": [605, 408, 219, 70], "600 K": [705, 507, 312, 138], "900 K": [776, 578, 382, 199]}, "second": {"300 K": [609, 412, 224, 92], "600 K": [737, 539, 345, 181], "900 K": [824, 625, 429, 247]}, "third": {"300 K": [593, 396, 210, 99], "600 K": [745, 548, 356, 204], "900 K": [840, 642, 446, 264]}}, "conductivity_over_relaxation_time_1e18_per_ohm_m_s": {"300 K": [0.013, 0.12, 1.2, 9.9], "600 K": [0.0098, 0.098, 0.96, 8.1], "900 K": [0.0074, 0.074, 0.73, 6.6]}, "conductivity_over_relaxation_time_by_axis_1e18_per_ohm_m_s": {"best conducting": {"300 K": [0.022, 0.21, 2.1, 17], "600 K": [0.016, 0.16, 1.6, 12], "900 K": [0.011, 0.11, 1.1, 9.1]}, "second": {"300 K": [0.0095, 0.095, 0.93, 8.2], "600 K": [0.0081, 0.08, 0.79, 7.2], "900 K": [0.0066, 0.066, 0.66, 6.1]}, "third": {"300 K": [0.0065, 0.065, 0.61, 4.8], "600 K": [0.0052, 0.052, 0.51, 4.7], "900 K": [0.0046, 0.046, 0.46, 4.4]}}, "fermi_level_below_the_valence_band_top_eV": {"300 K": [-0.12, -0.06, 0.01, 0.13], "600 K": [-0.3, -0.18, -0.06, 0.09], "900 K": [-0.52, -0.34, -0.16, 0.03]}, "conductivity_mass_in_electron_masses": {"300 K": [2.2, 2.3, 2.3, 2.8], "600 K": [2.9, 2.9, 2.9, 3.5], "900 K": [3.8, 3.8, 3.9, 4.3]}, "seebeck_mass_in_electron_masses": {"300 K": [2.4, 2.4, 2.4, 2.8], "600 K": [2.9, 2.9, 3.0, 3.5], "900 K": [3.7, 3.7, 3.7, 4.1]}, "highest_power_factor_over_relaxation_time_1e10_W_per_m_K2_s": {"300 K": 7.0, "600 K": 22, "900 K": 34}, "doping_at_that_power_factor_per_cm3": {"300 K": 4e+20, "600 K": 1e+21, "900 K": 1e+21}, "seebeck_coefficient_at_that_power_factor_microvolt_per_K": {"300 K": 130, "600 K": 163, "900 K": 228}, "gap_of_these_bands_eV": 5.69}, "structure": {"cell": {"a": 5.115, "b": 5.459, "c": 5.305, "beta": 96.47}, "sites": [["Y", "2e", 0, 0.2339, 0.25], ["Ta", "2f", 0.5, 0.6947, 0.25], ["O", "4g", 0.2513, 0.0841, 0.5994], ["O", "4g", 0.2683, 0.4367, 0.9925]], "relaxed_in": "r²SCAN", "starting_structure": "a measured one from the Crystallography Open Database"}, "ground_state": {"method": "r²SCAN", "program": "dft", "energy_above_hull_meV_per_atom": 0, "magnetic_order": "none"}, "notes_on_the_results": {"notes": ["The bands are r²SCAN's, corrected by a fit to HSE06's own levels at 45 k-points. Near the edges the fit misses a point that is left out of it by about 4 meV, on average.", "The bands have a gap of 5.69 eV, against a gap of 4.57 eV in r²SCAN with spin–orbit coupling.", "Within 0.3 eV of their top, the valence bands have maxima at Γ (one valley), at Γ (one valley, 0.18 eV lower), at a point near k = (0.28, 0.5, −0.24) (2 valleys, 0.23 eV lower) and at the zone-boundary point k = (0.5, 0, 0) (one valley, 0.28 eV lower). Here k is in the reciprocal axes of the conventional cell. Valleys with a barrier of under 15 meV between them count as one.", "The highest power factor is sought among the dopings of 10¹⁷ to 10²¹ per cm³ that give the coefficient the carriers' own sign, and leave the Fermi level within 0.5 eV of the gap. At 600 and 900 K it is still rising at one of those limits."]}, "run_times": {"this_property": ["r²SCAN+SOC single point with band energies, 5 runs (12 atoms, 72 k-points): from 10 s (bands at 12 k-points) to 27 s (bands at 88 k-points) on 16 vCPUs (AMD EPYC), summing to 97 s.", "Gaussian-process model of a hybrid's correction to the bands, 3 runs: 1 to 2 s each on 4 vCPUs (Intel Xeon), summing to 5 s.", "HSE06+SOC single point with band energies, 2 runs (12 atoms, 36 k-points, light settings): 3.2 min (bands at 13 k-points) and 4.6 min (bands at 18 k-points) on 16 vCPUs (AMD EPYC).", "BoltzTraP2, band interpolation and Boltzmann transport (12 atoms, 11 bands, 235 irreducible k-points): 8 s on 4 vCPUs (Intel Xeon).", "BoltzTraP2, band interpolation and search for valleys (12 atoms, 11 bands, 235 irreducible k-points): 3 s on 4 vCPUs (Intel Xeon).", "Together these used 2.5 vCPU-hours."]}}